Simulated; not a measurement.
{"material": "perovskite CdSnO₃, stress-free", "wanted": "its permittivity, soft modes and gap, as a capacitor's dielectric", "series": ["perovskite ASnO₃, stress-free: A changes", "perovskite CdMO₃, stress-free: M changes"], "method": "Plane-wave PAW DFT in VASP 6.6.1 (a patched build, r10), at 0 K and without spin, in a neutral periodic cell, Cd₄Sn₄O₁₂. It has a cutoff of 600 eV, mostly the GW potentials, a correction for Pulay stress, and 16 k-points, moved a quarter of a step off Γ. The learned potential PET-MAD searched for distortions from 34 shaken starts, and PBEsol relaxed its lowest minimum. Each functional relaxed the atoms and the lattice itself, and went on downhill wherever a vibration at Γ was unstable, alone or with a strain, whose stiffness was taken from the learned potential. So only distortions with this cell's period were tried. Force constants are by central differences: along all 57 directions in PBEsol, and along the soft and polar ones (12 in r²SCAN+rVV10 and 11 in the LDA) in the others, with PBEsol's between the rest. Optical permittivities and Born charges are by perturbation theory, which VASP doesn't have for meta-GGAs. So each permittivity that is labelled r²SCAN+rVV10 has that functional's structure and forces, but PBEsol's optical part and Born charges on that structure. For fields of 1 MV/cm, the atoms are relaxed at fixed strain under the field's forces on their zero-field Born charges, with the symmetry that the field leaves. Gaps are on a finer mesh through Γ. A hybrid's is for the r²SCAN+rVV10 structure, as PBEsol's gap there plus the hybrid's change from it on a coarse mesh. The dielectric-dependent hybrid is PBE0 with its share of exact exchange set to 1 over PBEsol's mean optical permittivity there.", "definitions": "Permittivities are relative and at fixed strain, for one domain with classical ions at 0 K, and have no part from moving walls, hopping defects or carriers. a, b and c are the conventional axes of the ideal perovskite structure, as this cell deforms them. Where it shears them, values along a, b and c are along the three perpendicular directions that lie nearest to them. A mean is a third of the trace. A numerical range is for every force constant being 0.1 eV/Å² stiffer or softer, and a permittivity is given as over a value where a direction that carries a dipole is too flat to resolve. The permittivity between two fields is the change in electric displacement over the change in field, each applied to the relaxed cell. An axis's soft mode is the lowest transverse vibration that gives at least a tenth of the ions' permittivity along it, or else the one that gives most. Where several give about a tenth, a slight change in the forces can change which that is. A negative frequency is an imaginary one. A polar distortion is one that allows a polarisation which the ions on their ideal sites wouldn't, and may be only a dopant's off-centring. Shifts are from the nearest ideal sites, less the anions' mean shift. Their polarisation has no part from the electrons, and includes that of the atoms that move around a dopant or vacancy, which isn't ferroelectricity. Space groups hold within 0.012 Å, and coordinations are Hoppe's effective ones. A cell's framework is the bonds of the cations on Sn's sites, up to 1.3 times each one's mean length. The cell counts as its phase while it keeps most of the ideal framework's bonds, gains few others, and keeps roughly its shape, so it may be tilted, distorted, or rebuilt around a dopant.", "known_errors": ["Against measurements, where the first method is judged by marks that were set beforehand. In these checks alone, a cell with any polar distortion counts as having a 1/ε of 0, since none of the measured crystals is ferroelectric.", "1/ε of zirconates, hafnates, scandates and like perovskites at room temperature, in r²SCAN+rVV10, PBEsol and the LDA: 22 values are off by a mean 10%, 13% and 11%, or with signs −2.5%, −8% and −2.3% (mark 20%). That passes.", "1/ε between undoped oxides or their axes, in r²SCAN+rVV10, PBEsol and the LDA: 20 changes are off by 23%, 24% and 26% of their mean size (mark 50%); the sign is right in 20, 20 and 20 of 20 (mark 80%). That passes. Scored again afterwards, with each polar cell's own permittivity: 20 changes are off by 24%, 26% and 26% of their mean size; the sign is right in 20, 19 and 20 of 20.", "The permittivity in a field has no check against measurements for such oxides.", "Undoped oxides' soft modes at room temperature, in r²SCAN+rVV10, PBEsol and the LDA: 11 values are off by a mean 17%, 27% and 15%, or with signs −14%, −27% and −9% (mark 15%). That misses.", "Undoped oxides' lattice constants at room temperature, in r²SCAN+rVV10, PBEsol and the LDA: 12 values are off by a mean 0.2%, 0.3% and 1.2%, or with signs −0.2%, −0.3% and −1.2% (mark 0.5%). That passes.", "Undoped oxides' optical permittivity, which for the first method is PBEsol's on its structure, in r²SCAN+rVV10, PBEsol and the LDA: 7 values are off by a mean 15%, 16% and 15%, or with signs 15%, 16% and 15% (mark 10%). That misses.", "Undoped oxides' gaps, mostly optical ones, in HSE06, the dielectric-dependent hybrid, r²SCAN+rVV10, PBEsol and the LDA: 18 values are off by a mean 8%, 6%, 29%, 42% and 40%, or with signs −2.6%, 3.0%, −29%, −42% and −40% (mark 10%); 11 changes are off by 38%, 20%, 38%, 48% and 43% of their mean size (mark 50%); the sign is right in 10, 11, 10, 9 and 10 of 11 (mark 80%). That passes.", "A ferroelectric cell's permittivity is that of one frozen domain. So a dopant or strain that makes it more polar can lower it here, and yet raise it at room temperature, by bringing the Curie point nearer. No such permittivity has a check against measurements.", "A finer k-mesh moved a soft mode's force constant by up to 0.1 eV/Å² in rutile, anatase and SrTiO₃, which is about 3% of a permittivity of 100, and 30% of one of 1,000. Equivalent axes can differ by as much. Four cases were repeated whole on finer meshes, which moved their gaps by under 1%.", "In the first 63 repeats in Quantum ESPRESSO, with other potentials, PBEsol's 1/ε differed by a median 3%. Soft crystals differed more: KTaO₃'s permittivity was about 330 here and 2,500 there, and BaO's 109 and 75.", "The learned potential slightly favours polar forms. Of the first 135 cells that were searched again from another seed, two ended lower, by 1 and 4 meV per formula unit. "], "doubts": ["Some of these results are doubtful; see the notes after them."], "static_permittivity_along_a_b_c": {"r²SCAN+rVV10": [15.2, 15.2, 44.1], "PBEsol": [16.5, 16.5, 108], "LDA": [15.6, 15.6, 113]}, "mean_static_permittivity": {"r²SCAN+rVV10": 24.9, "PBEsol": 46.9, "LDA": 48.0}, "principal_static_permittivities": {"r²SCAN+rVV10": [14.8, 15.6, 44.1], "PBEsol": [16.1, 16.8, 108], "LDA": [15.3, 15.9, 113]}, "optical_permittivity_along_a_b_c": {"PBEsol on the r²SCAN+rVV10 structure": [5.24, 5.24, 5.21], "PBEsol": [5.32, 5.32, 5.29], "LDA": [5.13, 5.13, 5.09]}, "along c (the most polarisable axis in PBEsol)": {"static_permittivity's_numerical_range": {"r²SCAN+rVV10": [38.1, 53.7], "PBEsol": [69.6, 305], "LDA": [71.3, 351]}, "permittivity_between_fields_of_±1_MV_per_cm": {"r²SCAN+rVV10": 43.3, "PBEsol": 90.2, "LDA": 93.4}, "polarisation_gained_in_each_field_uC_per_cm2": {"r²SCAN+rVV10": [3.74, 3.74], "PBEsol": [7.89, 7.89], "LDA": [8.18, 8.18]}, "energy_stored_in_each_field_J_per_cm3": {"r²SCAN+rVV10": [1.81, 1.81], "PBEsol": [3.54, 3.54], "LDA": [3.61, 3.61]}}, "soft_mode_along_a_b_c_per_cm": {"r²SCAN+rVV10": [302, 302, 64], "PBEsol": [84, 84, 38], "LDA": [86, 86, 38]}, "its_share_of_the_ions'_permittivity": {"r²SCAN+rVV10": [0.26, 0.26, 0.77], "PBEsol": [0.11, 0.11, 0.91], "LDA": [0.11, 0.11, 0.92]}, "the_cell's_lowest_and_highest_optical_vibration_per_cm": {"PBEsol": [38, 680]}, "gap_eV": {"r²SCAN+rVV10": 1.62, "PBEsol": 0.88, "LDA": 1.1, "HSE06": 2.65, "dielectric-dependent hybrid": 2.82}, "dielectric-dependent_hybrid's_share_of_exact_exchange": 0.191, "space_group": {"r²SCAN+rVV10": "Pnma", "PBEsol": "Pnma", "LDA": "Pnma"}, "a_b_c_A": {"r²SCAN+rVV10": [3.908, 3.908, 3.942], "PBEsol": [3.914, 3.914, 3.957], "LDA": [3.877, 3.877, 3.919]}, "angles_deg": {"r²SCAN+rVV10": [90.0, 90.0, 91.3], "PBEsol": [90.0, 90.0, 91.2], "LDA": [90.0, 90.0, 91.3]}, "volume_per_formula_unit_A3": {"r²SCAN+rVV10": 60.17, "PBEsol": 60.6, "LDA": 58.88}, "mean_polar_shift_of_Sn_along_a_b_c_A": {"r²SCAN+rVV10": [0.0, 0.0, 0.0], "PBEsol": [0.0, 0.0, 0.0], "LDA": [0.0, 0.0, 0.0]}, "mean_angle_at_the_anions_that_join_octahedra_deg": {"r²SCAN+rVV10": 143.2, "PBEsol": 142.3, "LDA": 141.9}, "what_explains_them_in_r²SCAN+rVV10": {"by_element": {"Cd": {"mean_bond_A": 2.343, "shortest_bond_A": 2.245, "coordination": 5.7, "largest_shift_A": 0.27, "mean_PBEsol_born_charge_along_a_b_c_e": [2.55, 2.55, 2.49]}, "Sn": {"mean_bond_A": 2.065, "shortest_bond_A": 2.052, "coordination": 6.0, "largest_shift_A": 0.0, "mean_PBEsol_born_charge_along_a_b_c_e": [4.26, 4.26, 4.25]}, "O": {"largest_shift_A": 0.68, "mean_PBEsol_born_charge_along_a_b_c_e": [-2.27, -2.27, -2.25]}}, "framework's_bonds": {"ideal": 24, "lost": 0, "new": 0}, "valence_edge": {"over_the_mean_potential_at_the_oxygen_cores_eV": 122.21, "elements'_shares": {"O": 0.88, "Cd": 0.11}}, "conduction_edge": {"over_the_mean_potential_at_the_oxygen_cores_eV": 123.84, "elements'_shares": {"O": 0.39, "Cd": 0.33, "Sn": 0.29}}}, "r²SCAN+rVV10_structure": {"cell_A": [[3.863, 3.863, 0.0], [3.952, -3.952, 0.0], [0.0, 0.0, -7.883]], "fractional_positions": {"Cd": "0.9883 0.9533 0.5000; 0.0117 0.0467 0.0000; 0.5117 0.4533 0.5000; 0.4883 0.5467 0.0000", "Sn": "0.0000 0.5000 0.7500; 0.0000 0.5000 0.2500; 0.5000 0.0000 0.7500; 0.5000 0.0000 0.2500", "O": "0.1130 0.5505 0.5000; 0.8870 0.4495 0.0000; 0.3064 0.3029 0.8104; 0.3870 0.0505 0.5000; 0.3064 0.3029 0.1896; 0.6130 0.9495 0.0000; 0.1936 0.8029 0.8104; 0.1936 0.8029 0.1896; 0.8064 0.1971 0.6896; 0.6936 0.6971 0.6896; 0.8064 0.1971 0.3104; 0.6936 0.6971 0.3104"}}, "notes_on_the_results": {"doubts": ["In PBEsol and the LDA a vibration that carries a dipole is so soft that the static permittivity along c (the most polarisable axis in PBEsol) is uncertain by more than 20%.", "In PBEsol the gap is under 1 eV, where a functional's error in it weighs heavily on the permittivity."]}, "run_times": ["a search with the learned potential PET-MAD, 4 runs (10 to 20 atoms): 29 to 75 s each on 16 vCPUs (AMD EPYC, Intel Xeon).", "PBEsol relaxation in VASP, 8 runs (10 to 20 atoms): 35 to 235 s each on 16 vCPUs (AMD EPYC).", "PBEsol forces on displaced atoms in VASP, 2 runs (20 atoms): 582 to 672 s each on 16 vCPUs (AMD EPYC).", "r²SCAN+rVV10 relaxation in VASP, 4 runs (10 to 20 atoms): 174 to 555 s each on 16 vCPUs (AMD EPYC, Intel Xeon).", "PBEsol permittivity and Born charges by perturbation theory in VASP, 2 runs (20 atoms): 976 to 1,156 s each on 16 vCPUs (AMD EPYC).", "r²SCAN+rVV10 forces on displaced atoms in VASP, 3 runs (20 atoms): 573 to 661 s each on 16 vCPUs (AMD EPYC, Intel Xeon).", "r²SCAN+rVV10 relaxation under constant forces in VASP (20 atoms): 959 s on 16 vCPUs (Intel Xeon).", "r²SCAN+rVV10 levels on a fine mesh in VASP (20 atoms): 418 s on 16 vCPUs (AMD EPYC).", "PBEsol relaxation under constant forces in VASP (20 atoms): 209 s on 16 vCPUs (Intel Xeon).", "PBEsol levels on a fine mesh in VASP, 5 runs (10 to 20 atoms): 69 to 238 s each on 16 vCPUs (AMD EPYC).", "LDA relaxation in VASP, 4 runs (10 to 20 atoms): 37 to 142 s each on 16 vCPUs (AMD EPYC, Intel Xeon).", "LDA forces on displaced atoms in VASP (20 atoms): 459 s on 16 vCPUs (Intel Xeon).", "LDA permittivity and Born charges by perturbation theory in VASP (20 atoms): 771 s on 16 vCPUs (AMD EPYC).", "LDA relaxation under constant forces in VASP (20 atoms): 256 s on 16 vCPUs (AMD EPYC).", "LDA levels on a fine mesh in VASP (20 atoms): 193 s on 16 vCPUs (AMD EPYC).", "HSE06 single point in VASP, 4 runs (10 to 20 atoms): 330 to 1,301 s each on 32 vCPUs (AMD EPYC, Intel Xeon).", "dielectric-dependent hybrid single point in VASP (20 atoms): 441 s on 32 vCPUs (AMD EPYC)."]}